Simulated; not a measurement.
{"formula": "TaAsPCl13", "space_group": "Cmc2_1", "property": "spin–orbit splittings at the band edges", "method": {"name": "r²SCAN with spin–orbit coupling", "program": "dft", "known_error": "In our tests on 11 semiconductors with no atom heavier than tellurium, r²SCAN's split-off energies were typically 5% under the measured ones (in Carrier and Wei, arXiv:cond-mat/0403409), while its gaps are usually too narrow, and its spin splittings have had only one test against measurement (Sakano et al., arXiv:1205.3005)."}, "notes": ["The bands, and so the gap, were made self-consistent with spin–orbit coupling, with no atom moved.", "Coordinates of k are in the reciprocal axes of the conventional cell.", "The remaining notes are on the crystal's structure and ground state.", "In a crystal of molecules, the gap in r²SCAN+rVV10 was typically 35 to 45% narrower than by G₀W₀ in our tests."], "values": {"r²SCAN_gap_without_the_coupling_eV": 3.2, "r²SCAN_gap_with_the_coupling_eV": 3.12, "valence_top_at": "near k = (0.21, 0.96, 0)", "conduction_bottom_at": "near k = (0.04, 0.96, 0)", "valence_spin_splitting_meV": 2, "conduction_spin_splitting_meV": 2, "conduction_spin_splitting_coefficient_α_eV_Å": 0.05}, "structure": {"cell": {"a": 9.91, "b": 15.746, "c": 11.375}, "sites": [["Ta", "4a", 0, 0.2114, 0], ["As", "4a", 0, 0.4561, 0.1477], ["P", "4a", 0, 0.1339, 0.4651], ["Cl", "4a", 0, 0.0913, 0.124], ["Cl", "4a", 0, 0.1326, 0.6361], ["Cl", "4a", 0, 0.2513, 0.4116], ["Cl", "4a", 0, 0.3327, 0.8801], ["Cl", "4a", 0, 0.4446, 0.3413], ["Cl", "8b", 0.1606, 0.0766, 0.4061], ["Cl", "8b", 0.1678, 0.454, 0.6328], ["Cl", "8b", 0.1687, 0.1493, 0.8841], ["Cl", "8b", 0.1689, 0.2739, 0.1209]], "relaxed_in": "r²SCAN+rVV10", "starting_structure": "a measured one from the Crystallography Open Database"}, "ground_state": {"method": "r²SCAN+rVV10", "program": "dft", "energy_above_hull_meV_per_atom": 6, "magnetic_order": "none"}, "notes_on_the_results": {"notes": ["Without the coupling, neither edge is a threefold level that lies clear of the other bands, so no split-off energy is given.", "Spins at the valence edge: the band's two branches lie 2.0 meV apart. The edge lies 0.133 Å⁻¹ from the zone-boundary point k = (0, 1, 0), where time reversal makes them meet, and 6.9 meV higher than the band there. That is more than the splitting, so the edge has been moved by something else, and no linear coefficient describes it.", "Spins at the conduction edge: the band's two branches lie 2.2 meV apart. The edge lies 0.031 Å⁻¹ from the zone-boundary point k = (0, 1, 0), where time reversal makes them meet, and under 1 meV lower than the band there. Near that point they part by 2αk, with a linear coefficient α of 0.05 eV Å along [0 1 0], under 0.05 along [1 0 0], and next to nothing at right angles to both. The spins keep mostly to one axis, along [1 0 0]. Their component along it makes up 94% of their squared length, with each direction of k weighted by its splitting squared. But the spin–orbit field that splits the branches keeps less to one axis than the spins do, since they follow it more fully along some axes than along others. The field's share, which is the largest α² over the sum of α² along α's three principal axes, is 83%, and counts as the overall share. Rashba's pattern makes up 74% of the spins' squared length, with the same weights.", "The remaining notes are on the crystal's structure and ground state.", "Its volume ends 6% smaller than in the measured structure from which it began. The calculation leaves out thermal and zero-point expansion."]}, "run_times": {"this_property": ["r²SCAN single point (32 atoms, 16 k-points): 51 s on 4 vCPUs (Intel Xeon).", "r²SCAN single point (32 atoms, 48 k-points): 13 s on 16 vCPUs (AMD EPYC).", "r²SCAN single point with band energies, 2 runs (32 atoms, 16 k-points): 19 s (bands at 21 k-points) and 28 s (bands at 37 k-points) on 16 vCPUs (AMD EPYC).", "r²SCAN+SOC single point with band energies (32 atoms, 16 k-points, with a search for the band edges over many further k-points): 2.4 min on 16 vCPUs (AMD EPYC).", "Together these used 58 vCPU-minutes."]}}